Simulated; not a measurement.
{"formula": "Ba2NiTe4O10Cl2", "space_group": "P-1", "property": "relaxed structure and formation energy", "method": {"name": "r²SCAN+U (U = 2.4 eV on Ni)", "program": "our DFT code", "known_error": "On oxides and halides with a U in our tests, it missed measured formation enthalpies by 0.03 eV per atom and volumes by 1% on average. Its competing phases and elements may have used any of our builds. Put on one zero, their energies agreed within 0.13 meV per atom in nine of ten, but about one magnetic run in fifty ended in another state."}, "notes": ["A learned potential took the relaxation's first steps, and DFT finished it. No distortion of lower symmetry was looked for, except any that an order of spins or orbitals brings, so the crystal may be unstable against one.", "The values with spin–orbit coupling rest on a further run, with no atom moved and the spins started along c. All the others leave it out. In our tests on six compounds, our DFT code and VASP differed by 0.01 eV per atom on average in the coupling's effect on the formation energy.", "The hull is built from a list of measured and predicted phases of these elements, in the same method. Most of those were relaxed by a learned potential and then loosely by DFT, which in a few left the potential's cell as it was.", "The energies of the metals with a U, and of O₂, F₂ and Cl₂, each have a shift that is fitted to measured formation enthalpies.", "A label such as Te1 counts that element's sites, in the structure's order.", "Our list of phases has no other structure of this formula, so none was compared.", "Its gap is called direct or indirect in the zone of the magnetic cell, which is twice as large as the crystal's primitive cell and folds its bands.", "In our tests on oxides of divalent Mn or Ni, the gap in r²SCAN with a U was mostly too narrow, by up to 1.8 eV.", "r²SCAN+U can choose the wrong magnetic order, or give one to a crystal that really has none."], "values": {"formation_energy_eV_per_atom": -1.763, "energy_above_hull_meV_per_atom": 0, "band_gap_eV": 3.59, "gap_is_direct": false, "least_direct_gap_eV": 3.64, "density_g_per_cm3": 5.05, "volume_Å3_per_atom": 18.62, "magnetic_order": "antiferromagnetic", "kind_of_order_is_decided_in_this_method": true, "net_moment_μB_per_formula_unit": 0.0, "formation_energy_with_spin_orbit_eV_per_atom": -1.752, "band_gap_with_spin_orbit_eV": 3.57, "dimensions_of_bonding": 3, "is_polar": false, "nearest_neighbours_Å": {"Te–O": 1.85, "Ni–O": 2.05, "Ni–Cl": 2.48, "Ba–O": 2.7}, "neighbours": {"Ba": "8 O at 2.70 to 3.16 Å and 1 Cl at 3.12 Å [1 more O at 3.57 Å]", "Ni": "4 O (2 at 2.05 and 2 at 2.07 Å) and 2 Cl at 2.48 Å [NiO₄Cl₂ octahedron, angles 86 to 94°]", "Te1": "4 O at 1.85 to 2.23 Å", "Te2": "3 O (1 at 1.86, 1 at 1.91 and 1 at 1.96 Å) [TeO₃ trigonal pyramid]", "Cl": "1 Ni at 2.48 Å and 1 Ba at 3.12 Å", "O1": "1 Te at 1.85 Å and 3 Ba (1 at 2.70, 1 at 2.74 and 1 at 3.16 Å)", "O2 and O4": "1 Te at 1.86 to 1.91 Å, 1 Ni at 2.05 to 2.07 Å (Te–O–Ni 105 to 119°) and 1 Ba at 2.75 to 2.87 Å", "O3": "2 Te at 1.91 and 2.23 Å (103° apart) and 2 Ba at 2.88 and 2.96 Å", "O5": "2 Te at 1.96 and 2.05 Å (129° apart) and 1 Ba at 2.85 Å"}, "shortest_distances_of_other_pairs_Å": {"Ba–Ni": 3.5}, "lowest_mixture_of_other_formulas": [{"formula": "BaTe3O7", "space_group": "P2_1/c", "share_of_atoms": 0.386, "formation_energy_eV_per_atom": -1.656, "structure_is_from": "the Materials Project"}, {"formula": "Ni2Te3O8", "space_group": "C2/c", "share_of_atoms": 0.342, "formation_energy_eV_per_atom": -1.225, "structure_is_from": "the Materials Project"}, {"formula": "Ba3(Te2O5)(TeO3)Cl2", "space_group": "Pnma", "share_of_atoms": 0.14, "formation_energy_eV_per_atom": -2.172, "structure_is_by_analogy": true}, {"formula": "BaCl2", "space_group": "Fm-3m", "share_of_atoms": 0.132, "formation_energy_eV_per_atom": -2.935, "structure_is_from": "the Materials Project"}], "energy_above_that_mixture_meV_per_atom": -14}, "structure": {"cell": {"a": 5.531, "b": 7.846, "c": 8.992, "alpha": 92.51, "beta": 101.71, "gamma": 111.06}, "sites": [["Ba", "2i", 0.2875, 0.1661, 0.3883], ["Ni", "1a", 0, 0, 0], ["Te", "2i", 0.0478, 0.6267, 0.362], ["Te", "2i", 0.4725, 0.8129, 0.1024], ["Cl", "2i", 0.1449, 0.3323, 0.0897], ["O", "2i", 0.1352, 0.8373, 0.4951], ["O", "2i", 0.1621, 0.0725, 0.8154], ["O", "2i", 0.2363, 0.5104, 0.4963], ["O", "2i", 0.3759, 0.0221, 0.1144], ["O", "2i", 0.4032, 0.7569, 0.3037]], "relaxed_in": "r²SCAN+U (U = 2.4 eV on Ni)", "before_relaxation": {"source": "a calculated one from the Open Quantum Materials Database", "space_group": "P-1", "cell": {"a": 5.49, "b": 7.757, "c": 8.915, "alpha": 92.5, "beta": 102.08, "gamma": 110.68}, "sites": [["Ba", "2i", 0.2924, 0.1682, 0.3891], ["Ni", "1a", 0, 0, 0], ["Te", "2i", 0.0434, 0.6257, 0.359], ["Te", "2i", 0.4723, 0.8083, 0.0953], ["Cl", "2i", 0.1443, 0.3396, 0.0879], ["O", "2i", 0.1409, 0.8399, 0.498], ["O", "2i", 0.1562, 0.0774, 0.816], ["O", "2i", 0.2393, 0.5075, 0.4976], ["O", "2i", 0.3804, 0.027, 0.113], ["O", "2i", 0.4047, 0.7537, 0.3009]]}}, "notes_on_the_results": {"notes": ["The lowest orders that were compared lie within 1 meV per magnetic atom of each other, so in this method the crystal would order only below about 10 K, if at all, unless other pairs of spins couple more strongly.", "Through its 1 Cl and 8 O, Ba shares faces with 1 Ni and 1 Te, edges with 3 Ba and 1 Te, and corners with 2 Ba and 6 Te. Through its 2 Cl and 4 O, Ni shares faces with 2 Ba, and corners with 4 Te. Through its 4 O, Te1 shares a face with 1 Ba, edges with 1 Ba and 1 Te, and corners with 3 Ba and 1 Te (Te–O–Te 129°). Through its 3 O, Te2 shares corners with 3 Ba, 2 Ni and 1 Te (Te–O–Te 129°).", "The formation energy is relative to bcc Ba, Ni's fitted energy, trigonal Te, Cl₂'s fitted energy and O₂'s fitted energy.", "The BaCl₂ in the mixture lies 4 meV per atom below its usual form, which is in space group Pnma (COD 1528836).", "Occupations of the d shells' natural orbitals, out of 1 for each spin, with U = 2.4 eV on Ni: Ni, majority 1.00 × 3, 0.99 × 2 and minority 1.00 × 3, 0.16, 0.14."]}, "run_times": {"relaxation_and_ground_state": ["The learned potential PET-OMat, first guess at the structure, which DFT may not use (19 atoms): 11 s on 4 vCPUs (AMD EPYC).", "Our DFT code, r²SCAN+U single point, 15 runs (spin-polarised): from 9 s (19 atoms, 24 k-points) to 45 s (38 atoms, 60 k-points) on 16 vCPUs (AMD EPYC), summing to 4.8 min.", "Our DFT code, r²SCAN+U single point (19 atoms, 24 k-points, light settings): 12 s on 4 vCPUs (AMD EPYC).", "Our DFT code, r²SCAN+U relaxation (19 atoms, 24 k-points, spin-polarised, 8 steps): 24 s on 16 vCPUs (AMD EPYC).", "Our DFT code, r²SCAN+U single point with band energies, 3 runs (38 atoms, spin-polarised): from 22 s (12 k-points, bands at 12 k-points) to 2.0 min (60 k-points, bands at 94 k-points) on 16 vCPUs (AMD EPYC), summing to 4.2 min.", "Our DFT code, r²SCAN+U+SOC single point with band energies (38 atoms, 12 k-points, bands at 12 k-points): 10 min on 16 vCPUs (AMD EPYC).", "Together these used 5.2 vCPU-hours."]}}